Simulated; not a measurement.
{"formula": "Pt4CuSn", "space_group": "C2/m", "property": "relaxed structure and formation energy", "method": {"name": "r²SCAN", "program": "our DFT code", "known_error": "On alloys and other crystals with few anions or none in our tests, it missed measured formation enthalpies by 0.05 eV per atom and volumes by 1.5% on average. Its competing phases and elements may have used any of our builds. Put on one zero, their energies agreed within 0.13 meV per atom in nine of ten, but about one magnetic run in fifty ended in another state."}, "notes": ["The values with spin–orbit coupling rest on a further run, with no atom moved. All the others leave it out. In our tests on six compounds, our DFT code and VASP differed by 0.01 eV per atom on average in the coupling's effect on the formation energy.", "The hull is built from a list of measured and predicted phases of these elements, in the same method. Most of those were relaxed by a learned potential and then loosely by DFT, which in a few left the potential's cell as it was.", "In our tests the cohesive energies of 22 transition metals missed by 0.4 eV per atom on average, and a compound carries its elements' errors in proportion.", "The states at the Fermi level are averaged over about 0.1 eV.", "A label such as Pt1 counts that element's sites, in the structure's order.", "The formation energy is relative to fcc Pt, fcc Cu and grey Sn.", "Our list of phases has no other structure of this formula, so none was compared.", "r²SCAN puts grey tin, the reference for Sn, about 0.1 eV per atom too far below white tin, the metal (against the real difference in Mehl et al., arXiv:2010.07168). So a metal's formation energy can be about 0.1 eV too high for each Sn atom, as our fit to measured intermetallics also finds, with a wide scatter. That changes its energy above the hull only where elemental Sn is a competing phase."], "values": {"formation_energy_eV_per_atom": -0.234, "energy_above_hull_meV_per_atom": 90, "cohesive_energy_eV_per_atom": 5.21, "band_gap_eV": 0.0, "states_at_fermi_level_per_eV_per_atom": 0.41, "unenhanced_sommerfeld_coefficient_mJ_per_K2_per_mol_of_atoms": 0.98, "density_g_per_cm3": 17.1, "volume_Å3_per_atom": 15.58, "magnetic_order": "none", "formation_energy_with_spin_orbit_eV_per_atom": -0.201, "band_gap_with_spin_orbit_eV": 0.0, "states_at_fermi_level_with_spin_orbit_per_eV_per_atom": 0.44, "dimensions_of_bonding": 3, "is_polar": false, "nearest_neighbours_Å": {"Pt–Cu": 2.68, "Pt–Sn": 2.7}, "neighbours": {"Pt1": "2 Sn at 2.71 Å, 3 Cu (2 at 2.73 and 1 at 3.26 Å) and 7 Pt at 2.80 to 3.11 Å", "Pt2": "2 Cu at 2.68 Å, 2 Sn at 2.70 Å and 7 Pt at 2.80 to 3.02 Å", "Cu": "10 Pt (4 at 2.68, 4 at 2.73 and 2 at 3.26 Å) and 2 Sn at 2.80 Å", "Sn": "8 Pt (4 at 2.70 and 4 at 2.71 Å) and 2 Cu at 2.80 Å"}, "lowest_mixture_of_other_formulas": [{"formula": "Pt3Sn", "space_group": "Pm-3m", "share_of_atoms": 0.667, "formation_energy_eV_per_atom": -0.393, "structure_is_from": "the Materials Project"}, {"formula": "PtCu", "space_group": "R-3m", "share_of_atoms": 0.333, "formation_energy_eV_per_atom": -0.184, "structure_is_from": "the Materials Project"}], "energy_above_that_mixture_meV_per_atom": 90}, "structure": {"cell": {"a": 4.478, "b": 9.629, "c": 4.436, "beta": 102.16}, "sites": [["Pt", "4g", 0, 0.3383, 0], ["Pt", "4h", 0, 0.1567, 0.5], ["Cu", "2a", 0, 0, 0], ["Sn", "2d", 0, 0.5, 0.5]], "relaxed_in": "r²SCAN", "before_relaxation": {"source": "a calculated one from the Alexandria database", "space_group": "C2/m", "cell": {"a": 4.543, "b": 9.64, "c": 4.502, "beta": 102.51}, "sites": [["Pt", "4g", 0, 0.3378, 0], ["Pt", "4h", 0, 0.157, 0.5], ["Cu", "2a", 0, 0, 0], ["Sn", "2d", 0, 0.5, 0.5]]}}, "notes_on_the_results": {"notes": ["DFT reaches this structure both by itself and after a learned potential has taken the relaxation's first steps. No distortion of lower symmetry was looked for, except any that an order of spins or orbitals brings, so the crystal may be unstable against one.", "No lower state came from starting with parallel spins."]}, "run_times": {"relaxation_and_ground_state": ["The learned potential PET-MAD, first guess at the structure, which DFT may not use (6 atoms): 9 s on 4 vCPUs (AMD EPYC).", "Our DFT code, r²SCAN single point, 6 runs (6 atoms): from 10 s (96 k-points, spin-polarised) to 27 s (972 k-points) on 4 vCPUs, summing to 93 s.", "Our DFT code, r²SCAN relaxation, 3 runs (6 atoms): from 14 s (420 k-points, 6 steps) to 19 s (432 k-points, 8 steps) on 16 vCPUs (Intel Xeon), summing to 51 s.", "Our DFT code, r²SCAN relaxation (6 atoms, 160 k-points, 4 steps): 10 s on 4 vCPUs (Intel Xeon).", "Our DFT code, r²SCAN single point with band energies (6 atoms, 480 k-points, bands at 654 k-points): 13 s on 16 vCPUs (Intel Xeon).", "Our DFT code, r²SCAN single point with density of states (6 atoms, 240 k-points, 1,920-point k-mesh for the density of states): 13 s on 16 vCPUs (Intel Xeon).", "Our DFT code, r²SCAN+SOC single point with density of states (6 atoms, 240 k-points, 1,920-point k-mesh for the density of states): 29 s on 16 vCPUs (AMD EPYC).", "Together these used 36 vCPU-minutes."]}}